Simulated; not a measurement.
{"formula": "CsK2HgBr5", "space_group": "Immm", "property": "effective masses", "method": {"name": "r²SCAN+rVV10 without spin–orbit coupling or phonons, as the bare bands' conductivity masses, averaged over each edge's carriers at 300 K", "program": "The DFT code and BoltzTraP2 26.3.1", "known_error": "In our tests against HSE06 with spin–orbit coupling, r²SCAN's mean masses were 8% off for the electrons of 12 semiconductors and 13% off for the holes of nine, which were mostly too light."}, "notes": ["A carrier's mass is the harmonic mean over directions.", "The distance to the next band is the least at one k-point, among the states within 0.1 eV of the edge.", "Spin–orbit coupling on its heavy atoms can change the masses markedly.", "Values are capped at 50 mₑ. A heavier mass is only rough, and the interpolation's noise can make it far too light.", "Coordinates of k are in the reciprocal axes of the conventional cell.", "The remaining notes are on the crystal's structure and ground state.", "The gap of a halide in r²SCAN+rVV10 is typically 25 to 35% too narrow, by our tests."], "values": {"electron_mass_mₑ": 0.62, "electron_masses_by_direction_mₑ": {"along a": 0.47, "along b": 0.54, "along c": 1.2}, "electron_density_of_states_mass_mₑ": 0.62, "effective_density_of_conduction_states_at_300_K_per_cm3": 1.2e+19, "conduction_bottom_at": "Γ", "distance_to_the_next_conduction_band_eV": 2.8, "hole_mass_mₑ": 1.1, "hole_masses_by_direction_mₑ": {"along a": 0.44, "along b": 1.9, "along c": "over 50"}, "hole_density_of_states_mass_mₑ": 2.9, "effective_density_of_valence_states_at_300_K_per_cm3": 1.2e+20, "valence_top_at": "zone-boundary point k = (0.5, 0.5, 0)", "distance_to_the_next_valence_band_eV": 0.29}, "structure": {"cell": {"a": 5.371, "b": 7.811, "c": 15.606}, "sites": [["Cs", "2a", 0, 0, 0], ["K", "4j", 0.5, 0, 0.2962], ["Hg", "2c", 0.5, 0.5, 0], ["Br", "2d", 0.5, 0, 0.5], ["Br", "8l", 0, 0.2483, 0.3677]], "relaxed_in": "r²SCAN+rVV10", "starting_structure": "a calculated one from the Alexandria database"}, "ground_state": {"method": "r²SCAN+rVV10", "program": "dft", "energy_above_hull_meV_per_atom": 36, "magnetic_order": "none"}, "notes_on_the_results": {"notes": ["Holes, whose edge lies at the zone-boundary point k = (0.5, 0.5, 0): 0.44 mₑ along a, 1.90 along b and 210 along c, with a harmonic mean of 1.08. Their density-of-states mass, with all bands and valleys, is 2.90 mₑ. At the edge's own wavevector, the next band lies 0.62 eV lower. Among the states within 0.1 eV of the edge, that vertical distance falls to about 0.29 eV."]}, "run_times": {"this_property": ["r²SCAN+rVV10 single point with band energies (9 atoms, 24 k-points, bands at 34 k-points): 15 s on 4 vCPUs (Intel Xeon).", "r²SCAN+rVV10 single point with band energies, 5 runs (9 atoms, 24 k-points): from 10 s (bands at 256 k-points) to 24 s (bands at 320 k-points) on 16 vCPUs (Intel Xeon), summing to 80 s.", "BoltzTraP2, band interpolation and Boltzmann transport (9 atoms, 3 bands, 718 irreducible k-points): 14 s on 4 vCPUs (AMD EPYC).", "Together these used 23 vCPU-minutes."]}}